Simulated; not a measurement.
{"formula": "KCaMnCl5", "space_group": "C2/c", "property": "phonon spectrum", "method": {"name": "harmonic phonons by finite displacements in r²SCAN+U+rVV10", "program": "Our DFT code for the forces and phonopy 4.13 for the interpolation, with our own scripts for the force constants and sums", "known_error": "In our tests of r²SCAN, 11 of 136 crystals with a measured structure had an imaginary mode, and in 7 crystals whose lowest mode was at 20i to 73i cm⁻¹, VASP's lay within 9 cm⁻¹ of it."}, "notes": ["The force constants are from frozen waves at 6 distinct wavevectors, on a superlattice that is at least 14 Å across.", "The LO–TO splitting is from Born charges and ε∞ found by perturbation theory in our DFT code with PBEsol+U, on the crystal as relaxed in PBEsol+U, with a U of 3.9 eV on Mn, so the longitudinal modes and the highest frequency are less sure than the rest.", "The optical frequencies at Γ are without the shift of the longitudinal modes.", "The zone's boundary is listed only where a wave doubles the cell.", "The dispersion's lines are in the reciprocal axes of the conventional cell, and run from Γ up to the wave that doubles the primitive cell. A point with * is interpolated, which is least sure for the lowest branches, and can make a real mode imaginary. At ζ = 0 the longitudinal modes have their shift for that direction. A mode with * that lies below the lowest calculated one may be the interpolation's own error.", "A negative frequency is an imaginary one.", "Wavevectors q are in the reciprocal axes of the conventional cell. After ≡ comes the shortest equivalent one.", "The remaining notes are on the crystal's structure and ground state.", "In our tests on five chlorides and bromides, the gap in r²SCAN with a U was up to 1.5 eV too narrow.", "r²SCAN+U+rVV10 can choose the wrong magnetic order, or give one to a crystal that really has none."], "caution": "Some of these results are doubtful; see the notes after them.", "structure": {"cell": {"a": 8.733, "b": 11.931, "c": 9.582, "beta": 111.97}, "sites": [["K", "4e", 0, 0.3474, 0.25], ["Ca", "4a", 0, 0, 0], ["Mn", "4e", 0, 0.6821, 0.25], ["Cl", "4e", 0, 0.0917, 0.25], ["Cl", "8f", 0.1262, 0.2053, 0.6205], ["Cl", "8f", 0.1769, 0.4357, 0.9443]], "relaxed_in": "r²SCAN+U+rVV10 (U = 1.7 eV on Mn)", "starting_structure": "a calculated one from the Alexandria database"}, "values": {"has_imaginary_modes": true, "most_imaginary_frequency_cm-1": -36, "most_imaginary_at": "q = (1, 0, 0) ≡ (0, 1, 0)", "highest_frequency_cm-1": 346, "optical_frequencies_at_gamma_cm-1": [-33, -31, 24, 43, 52, 55, 56, 57, 64, 77, 79, 82, 83, 85, 95, 99, 100, 101, 106, 107, 114, 119, 132, 143, 150, 151, 154, 162, 166, 176, 197, 200, 214, 224, 250, 267, 271, 272, 281, 283, 286, 288, 298, 308, 320], "highest_longitudinal_frequency_at_gamma_cm-1": 346, "frequencies_at_zone_boundary_cm-1": {"q = (1, 0, 0) ≡ (0, 1, 0)": [-36, -29, 22, 37, 44, 45, 50, 53, 56, 63, 67, 73, 76, 77, 81, 81, 85, 88, 92, 95, 95, 96, 116, 117, 130, 135, 138, 153, 156, 159, 162, 163, 177, 189, 206, 219, 224, 245, 269, 276, 277, 287, 290, 298, 302, 302, 307, 313], "q = (1/2, 1/2, 0)": [-34, -26, 26, 32, 40, 44, 51, 52, 58, 63, 64, 67, 68, 69, 79, 86, 87, 91, 95, 96, 108, 108, 109, 116, 121, 125, 134, 146, 151, 157, 158, 172, 176, 201, 211, 217, 226, 250, 271, 271, 278, 278, 288, 296, 304, 306, 310, 312], "q = (1/2, 1/2, 1/2)": [-27, -26, 30, 34, 38, 41, 51, 56, 58, 59, 64, 69, 72, 73, 77, 82, 87, 89, 97, 101, 107, 109, 112, 115, 132, 136, 138, 143, 148, 149, 161, 166, 195, 198, 208, 213, 221, 226, 270, 272, 277, 280, 289, 291, 298, 304, 317, 331], "q = (1, 0, 1/2) ≡ (0, 1, 1/2)": [-25, -25, 38, 38, 47, 47, 53, 53, 62, 62, 66, 66, 68, 68, 78, 78, 86, 86, 94, 94, 100, 100, 123, 123, 139, 139, 148, 148, 152, 152, 165, 165, 195, 195, 198, 198, 223, 223, 274, 274, 279, 279, 291, 291, 302, 302, 319, 319], "q = (0, 0, 1/2)": [-22, -22, 27, 27, 34, 34, 43, 43, 53, 53, 64, 64, 73, 73, 83, 83, 91, 91, 98, 98, 107, 107, 113, 113, 137, 137, 145, 145, 157, 157, 162, 162, 195, 195, 202, 202, 221, 221, 269, 269, 278, 278, 287, 287, 299, 299, 336, 336]}, "dispersion_cm-1": {"(ζ, 0, 0)": {"ζ = 0": [-33, -30, 0, 0, 0, 24, 44, 55, 56, 57, 60, 64, 77, 79, 82, 83, 85, 95, 100, 100, 101, 107, 107, 114, 119, 132, 143, 150, 151, 162, 166, 166, 176, 197, 205, 214, 236, 250, 271, 272, 281, 283, 286, 288, 298, 304, 310, 320], "ζ = 1/2*": [-33, -26, 26, 34, 43, 45, 48, 52, 58, 61, 63, 65, 69, 74, 81, 84, 86, 91, 94, 99, 100, 108, 111, 119, 126, 128, 129, 144, 152, 153, 160, 168, 176, 205, 210, 215, 229, 250, 270, 274, 282, 285, 290, 290, 297, 302, 310, 314], "ζ = 1": [-36, -29, 22, 37, 44, 45, 50, 53, 56, 63, 67, 73, 76, 77, 81, 81, 85, 88, 92, 95, 95, 96, 116, 117, 130, 135, 138, 153, 156, 159, 162, 163, 177, 189, 206, 219, 224, 245, 269, 276, 277, 287, 290, 298, 302, 302, 307, 313]}, "(0, ζ, 0)": {"ζ = 0": [-33, -31, 0, 0, 0, 24, 43, 52, 55, 56, 57, 64, 77, 79, 82, 85, 87, 98, 99, 100, 101, 106, 107, 115, 119, 132, 143, 150, 154, 162, 164, 166, 176, 198, 200, 224, 229, 250, 267, 271, 272, 281, 285, 288, 298, 308, 320, 325], "ζ = 1/2*": [-37, -28, 13, 28, 30, 45, 53, 54, 56, 59, 61, 63, 71, 75, 82, 82, 87, 89, 92, 95, 103, 107, 111, 113, 130, 141, 142, 146, 152, 160, 161, 164, 176, 197, 204, 221, 224, 247, 274, 275, 275, 275, 288, 293, 299, 307, 314, 320], "ζ = 7/12*": [-37, -28, 15, 30, 34, 43, 56, 56, 59, 60, 61, 64, 70, 74, 80, 82, 87, 88, 92, 95, 100, 107, 112, 114, 132, 139, 140, 149, 152, 160, 160, 164, 177, 196, 204, 220, 224, 247, 274, 275, 275, 278, 289, 295, 299, 306, 312, 319], "ζ = 1": [-36, -29, 22, 37, 44, 45, 50, 53, 56, 63, 67, 73, 76, 77, 81, 81, 85, 88, 92, 95, 95, 96, 116, 117, 130, 135, 138, 153, 156, 159, 162, 163, 177, 189, 206, 219, 224, 245, 269, 276, 277, 287, 290, 298, 302, 302, 307, 313]}, "(0, 0, ζ)": {"ζ = 0": [-33, -4, 0, 0, 0, 24, 43, 55, 56, 56, 57, 64, 77, 79, 82, 83, 89, 95, 99, 100, 101, 107, 113, 114, 119, 132, 143, 150, 151, 159, 162, 166, 176, 197, 200, 214, 230, 250, 268, 271, 272, 281, 283, 286, 288, 308, 320, 343], "ζ = 1/4*": [-30, -12, 12, 19, 30, 32, 41, 48, 52, 56, 59, 67, 73, 77, 82, 83, 89, 96, 99, 99, 102, 108, 113, 114, 127, 134, 143, 149, 151, 160, 161, 165, 180, 198, 200, 215, 227, 232, 268, 270, 274, 280, 286, 288, 290, 306, 327, 341], "ζ = 1/2": [-22, -22, 27, 27, 34, 34, 43, 43, 53, 53, 64, 64, 73, 73, 83, 83, 91, 91, 98, 98, 107, 107, 113, 113, 137, 137, 145, 145, 157, 157, 162, 162, 195, 195, 202, 202, 221, 221, 269, 269, 278, 278, 287, 287, 299, 299, 336, 336]}}, "density_of_states": {"bin_width_cm-1": 20, "percent_of_modes": [0, 5, 10, 11, 11, 8, 6, 8, 5, 2, 5, 3, 1, 7, 7, 5, 2, 0], "percent_imaginary": 4.1}, "mean_frequency_cm-1": null, "zero_point_energy_meV_per_atom": null, "vibrational_entropy_J_per_K_mol_atoms": null, "isochoric_heat_capacity_J_per_K_mol_atoms": null}, "ground_state": {"method": "r²SCAN+U+rVV10", "program": "our DFT code", "energy_above_hull_meV_per_atom": 55, "magnetic_order": "ferromagnetic", "kind_of_order_is_decided_in_this_method": false}, "notes_on_the_results": {"notes": ["There are imaginary modes at 6 of the 6 wavevectors that were calculated. The lowest calculated mode is 36i cm⁻¹ at the zone-boundary point q = (1, 0, 0) ≡ (0, 1, 0). It has 80% of its kinetic energy on K and 18% on Cl, and moves the atoms mostly along c. K moves furthest. So the crystal would distort at 0 K, unless zero-point motion prevents it. Heat can make such a structure stable, which harmonic phonons can't show.", "The sums over the modes don't count as values, since they need every mode to be real. With every imaginary mode, which is 4.1% of all, taken as a real one of the same size, the sums over the zone give a mean frequency of 146 cm⁻¹, a zero-point energy of 27.2 meV per atom, and at 298 K an entropy of 40.2 and a heat capacity of 23.6 J/(K·mol of atoms). The lowest gap in the spectrum runs from 251 to 267 cm⁻¹.", "The forces are those of its calculated ferromagnetic order at 0 K.", "The remaining notes are on the crystal's structure and ground state.", "The magnetic order is undecided, since the lowest states are too close to rank with confidence.", "The gap depends on the order: in r²SCAN+U+rVV10 and on the same k-points, another state, with opposed spins and no net moment, has a gap that is 0.24 eV wider."]}, "run_times": {"this_property": ["Our DFT code, r²SCAN+U+rVV10 single point, 123 runs (spin-polarised): from 20 s (16 atoms, 40 k-points) to 2.3 min (32 atoms, 20 k-points) on 16 vCPUs, summing to 2.0 h.", "Our DFT code, PBEsol+U single point (16 atoms, 3×3×3 k-mesh, spin-polarised): 23 s on 4 vCPUs (Intel Xeon).", "Our DFT code, PBEsol+U single point (16 atoms, 100 k-points, spin-polarised): 13 s on 16 vCPUs (Intel Xeon).", "Our DFT code, PBEsol+U relaxation (16 atoms, 3×3×3 k-mesh, spin-polarised, 5 steps): 20 s on 16 vCPUs (Intel Xeon).", "Our DFT code, PBEsol+U single point with band energies, 2 runs (16 atoms, 100 k-points, spin-polarised): 16 s (bands at 5 k-points) and 32 s (bands at 56 k-points) on 16 vCPUs (Intel Xeon).", "Our DFT code, PBEsol+U DFPT permittivity and Born charges with their ground state (16 atoms, 3×3×3 k-mesh, further k-points of its own for the field's response, spin-polarised): 84 s on 16 vCPUs (Intel Xeon).", "phonopy, phonon spectrum and thermal properties from given force constants (16 atoms): 9 s on 4 vCPUs (Intel Xeon).", "phonopy, phonon density of states from given force constants (16 atoms): 3 s on 4 vCPUs (Intel Xeon).", "phonopy, phonon dispersion from given force constants (16 atoms): 2 s on 4 vCPUs (Intel Xeon).", "Together these used 33 vCPU-hours."]}}